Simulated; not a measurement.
{"formula": "Er3Au3Sb4", "space_group": "I-43d", "property": "electric field gradients and quadrupole couplings", "method": {"name": "r²SCAN", "program": "our DFT code", "known_error": "In our tests on 74 crystals, 83 quadrupole couplings of various elements lay typically 10% from the measured ones, and within 25% four times in five, though small ones can be far off."}, "notes": ["The gradients are for atoms at rest. Vzz is the tensor's principal value of largest size. A coupling is the size of eQVzz/h, for the isotope's tabulated quadrupole moment Q (Stone, IAEA, INDC(NDS)-0833, 2021). The gradients are calculated with harder PAW data than usual, which can change the gradients at elements other than Au by about a tenth.", "Spin–orbit coupling is left out, which can move the gradients at and beside Au and Sb. In our tests it moved some heavy elements' by next to nothing, and Bi's in Bi₂Se₃ by over half.", "Any hyperfine field from the 4f moments of Er is left out.", "The remaining notes are on the crystal's structure and ground state.", "Er is calculated as trivalent, with its 4f electrons held in the core, so their moment and levels are left out. Its PAW file is pslibrary's, regenerated with an added f projector that was set by agreement with VASP.", "With spin–orbit coupling a gap in r²SCAN is usually too narrow, so it needn't be nearer the real one than the gap without.", "The ground state's values with spin–orbit coupling are our DFT code's without it, plus the changes that VASP finds in r²SCAN, since our DFT code can't add it with our PAW files that hold 4f electrons in the core."], "caution": "The crystal's structure or ground state is in some doubt; see the notes after the results.", "values": {"sites": {"Er": {"Vzz_1e21_V_per_m2": null}, "Sb": {"Vzz_1e21_V_per_m2": -23.0, "asymmetry": 0.0, "isotope": "121Sb", "quadrupole_coupling_size_MHz": 302, "highest_NQR_line_MHz": 90.5}}}, "structure": {"cell": {"a": 9.832}, "sites": [["Er", "12a", 0.375, 0, 0.25], ["Au", "12b", 0.875, 0, 0.25], ["Sb", "16c", 0.0881, 0.0881, 0.0881]], "relaxed_in": "r²SCAN", "starting_structure": "a calculated one from the Materials Project"}, "ground_state": {"method": "r²SCAN", "program": "our DFT code", "energy_above_hull_meV_per_atom": 0, "magnetic_order_without_4f_moments": "none"}, "notes_on_the_results": {"notes": ["In 10²¹ V/m², Vzz comes out as +4.84 (asymmetry 0.00) at Er. That isn't given as a value, since the 4f electrons are frozen as a round shell, which leaves out their own gradient.", "Among the atoms of Au, Vzz lies along 3 different directions.", "By Löwdin's projections, Au's d orbitals hold 9.57 electrons, and dxy + dx²−y² − (dxz + dyz)/2 − dz² is +0.03, with z along the axis of Vzz. These counts move charge from anions to cations, so they compare only between sites with like neighbours, and to about 0.03 electron. A positive imbalance makes Vzz more positive, but uneven p orbitals, which aren't counted, often outweigh it.", "The remaining notes are on the crystal's structure and ground state.", "The ground state's band edges weren't searched for again with spin–orbit coupling, so its gap with that may be too wide.", "Without spin–orbit coupling, a narrow gap in r²SCAN of a compound of Sb, Te, Hg or Tl can be too wide as well as too narrow."]}, "run_times": {"this_property": ["Our DFT code, r²SCAN single point with electric field gradients (20 atoms, 5×5×5 k-mesh, 800 eV cutoff): 2.1 min on 4 vCPUs (AMD EPYC).", "Our DFT code, r²SCAN single point (20 atoms, 5×5×5 k-mesh): 54 s on 4 vCPUs (AMD EPYC).", "Together these used 12 vCPU-minutes."]}}